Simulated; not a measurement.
{"formula": "LaNiAl3", "space_group": "I4mm", "property": "relaxed structure and formation energy", "method": {"name": "r²SCAN", "program": "dft", "known_error": "On alloys and other crystals with few anions or none in our tests, it missed measured formation enthalpies by 0.05 eV per atom and volumes by 1.5% on average. Its competing phases and elements may have used any of our builds. Put on one zero, their energies agreed within 0.13 meV per atom in nine of ten, but about one magnetic run in fifty ended in another state."}, "notes": ["A learned potential took the relaxation's first steps, and DFT finished it. No distortion of lower symmetry was looked for, except any that an order of spins or orbitals brings, so the crystal may be unstable against one.", "The hull is built from a list of measured and predicted phases of these elements, in the same method. Most of those were relaxed by a learned potential and then loosely by DFT, which in a few left the potential's cell as it was.", "In our tests the cohesive energies of 22 transition metals missed by 0.4 eV per atom on average, and a compound carries its elements' errors in proportion.", "The states at the Fermi level are averaged over about 0.1 eV.", "A label such as Al1 counts that element's sites, in the structure's order.", "The formation energy is relative to double hcp La, ferromagnetic fcc Ni and fcc Al."], "structure": {"cell": {"a": 4.284, "c": 10.494}, "sites": [["La", "2a", 0, 0, 0], ["Ni", "2a", 0, 0, 0.3623], ["Al", "2a", 0, 0, 0.5893], ["Al", "4b", 0, 0.5, 0.2543]], "relaxed_in": "r²SCAN", "before_relaxation": {"source": "a calculated one from the Open Quantum Materials Database", "space_group": "I4mm", "cell": {"a": 4.303, "c": 10.453}, "sites": [["La", "2a", 0, 0, 0], ["Ni", "2a", 0, 0, 0.3611], ["Al", "2a", 0, 0, 0.5893], ["Al", "4b", 0, 0.5, 0.2538]]}}, "values": {"formation_energy_eV_per_atom": -0.566, "energy_above_hull_meV_per_atom": 46, "cohesive_energy_eV_per_atom": 4.44, "band_gap_eV": 0.0, "states_at_fermi_level_per_eV_per_atom": 0.52, "unenhanced_sommerfeld_coefficient_mJ_per_K2_per_mol_of_atoms": 1.23, "density_g_per_cm3": 4.8, "volume_Å3_per_atom": 19.26, "magnetic_order": "none", "dimensions_of_bonding": 3, "is_polar": true, "nearest_neighbours_Å": {"Ni–Al": 2.38, "La–Al": 3.17}, "neighbours": {"La": "12 Al (4 at 3.17, 4 at 3.35 and 4 at 3.42 Å) and 4 Ni at 3.36 Å", "Ni": "5 Al (1 at 2.38 and 4 at 2.42 Å) and 4 La at 3.36 Å", "Al1": "1 Ni at 2.38 Å, 4 Al at 2.75 Å and 4 La at 3.17 Å", "Al2": "2 Ni at 2.42 Å (124° apart), 6 Al (2 at 2.75 and 4 at 3.03 Å) and 4 La (2 at 3.35 and 2 at 3.42 Å) [distorted cuboctahedron]"}, "lowest_mixture_of_other_formulas": [{"formula": "LaNi2Al5", "space_group": "Immm", "share_of_atoms": 0.4, "formation_energy_eV_per_atom": -0.636, "structure_is_from": "the Materials Project"}, {"formula": "LaAl2", "space_group": "Fd-3m", "share_of_atoms": 0.3, "formation_energy_eV_per_atom": -0.541, "structure_is_from": "the Materials Project"}, {"formula": "LaNi2Al3", "space_group": "Cmcm", "share_of_atoms": 0.3, "formation_energy_eV_per_atom": -0.654, "structure_is_from": "the Materials Project"}], "energy_above_that_mixture_meV_per_atom": 46}, "notes_on_the_results": {"notes": ["Another structure of this formula, one built by analogy with a form of SmNiAl₃, in space group Pnma, lies 9 meV per atom below the crystal. That structure has a formation energy of −0.575 eV per atom and 18.7 Å³ per atom, and is listed with 20 atoms in its primitive cell. On its own mesh of k-points, that structure's gap is zero in r²SCAN.", "No lower state came from starting with parallel or opposed spins."]}, "run_times": {"relaxation_and_ground_state": ["The learned potential PET-OMat, first guess at the structure, which DFT may not use (5 atoms): 6 s on 4 vCPUs (Intel Xeon).", "r²SCAN single point, 10 runs: from 6 s (5 atoms, 400 k-points, light settings) to 18 s (10 atoms, 200 k-points, spin-polarised, light settings) on 4 vCPUs (Intel Xeon), summing to 98 s.", "r²SCAN single point (10 atoms, 256 k-points, spin-polarised, light settings): 13 s on 16 vCPUs (Intel Xeon).", "r²SCAN relaxation (5 atoms, 400 k-points, 5 steps): 11 s on 4 vCPUs (Intel Xeon).", "r²SCAN single point with band energies (5 atoms, 512 k-points, bands at 199 k-points): 24 s on 4 vCPUs (Intel Xeon).", "Together these used 13 vCPU-minutes."]}}